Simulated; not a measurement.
{"formula": "Hf4AlC2P", "space_group": "P-6m2", "property": "relaxed structure and formation energy", "method": {"name": "r²SCAN", "program": "dft", "known_error": "On alloys and other crystals with few anions or none in our tests, it missed measured formation enthalpies by 0.05 eV per atom and volumes by 1.5% on average. Its competing phases and elements may have used any of our builds. Put on one zero, their energies agreed within 0.13 meV per atom in nine of ten, but about one magnetic run in fifty ended in another state."}, "notes": ["A learned potential took the relaxation's first steps, and DFT finished it. No distortion of lower symmetry was looked for, except any that an order of spins or orbitals brings, so the crystal may be unstable against one.", "The values with spin–orbit coupling rest on a further run, with no atom moved. All the others leave it out.", "The hull is built from a list of measured and predicted phases of these elements, in the same method. Most of those were relaxed by a learned potential and then loosely by DFT, which in a few left the potential's cell as it was.", "In our tests the cohesive energies of 22 transition metals missed by 0.4 eV per atom on average, and a compound carries its elements' errors in proportion.", "The states at the Fermi level are averaged over about 0.1 eV.", "A label such as Hf1 counts that element's sites, in the structure's order.", "Our list of phases has no other structure of this formula, so none was compared."], "structure": {"cell": {"a": 3.344, "c": 13.117}, "sites": [["Hf", "2g", 0, 0, 0.3649], ["Hf", "2h", "1/3", "2/3", 0.1738], ["Al", "1a", 0, 0, 0], ["C", "2i", "2/3", "1/3", 0.2681], ["P", "1d", "1/3", "2/3", 0.5]], "relaxed_in": "r²SCAN", "before_relaxation": {"source": "a calculated one from the Open Quantum Materials Database", "space_group": "P-6m2", "cell": {"a": 3.342, "c": 13.2}, "sites": [["Hf", "2g", 0, 0, 0.3635], ["Hf", "2h", "1/3", "2/3", 0.1738], ["Al", "1a", 0, 0, 0], ["C", "2i", "2/3", "1/3", 0.267], ["P", "1d", "1/3", "2/3", 0.5]]}}, "values": {"formation_energy_eV_per_atom": -0.983, "energy_above_hull_meV_per_atom": 62, "cohesive_energy_eV_per_atom": 6.94, "band_gap_eV": 0.0, "states_at_fermi_level_per_eV_per_atom": 0.37, "unenhanced_sommerfeld_coefficient_mJ_per_K2_per_mol_of_atoms": 0.87, "density_g_per_cm3": 10.4, "volume_Å3_per_atom": 15.88, "magnetic_order": "none", "formation_energy_with_spin_orbit_eV_per_atom": -0.984, "band_gap_with_spin_orbit_eV": 0.0, "states_at_fermi_level_with_spin_orbit_per_eV_per_atom": 0.36, "dimensions_of_bonding": 3, "is_polar": false, "nearest_neighbours_Å": {"Hf–C": 2.29, "Hf–P": 2.62, "Hf–Al": 2.99}, "neighbours": {"Hf1": "3 C at 2.31 Å, 3 P at 2.62 Å and 10 Hf (3 at 3.16, 6 at 3.34 and 1 at 3.54 Å) [HfC₃P₃ octahedron, angles 79 to 94°]", "Hf2": "3 C at 2.29 Å, 3 Al at 2.99 Å and 9 Hf (3 at 3.16 and 6 at 3.34 Å)", "Al": "6 Hf at 2.99 Å", "C": "6 Hf (3 at 2.29 and 3 at 2.31 Å)", "P": "6 Hf at 2.62 Å"}, "shortest_distances_of_other_pairs_Å": {"Al–Al": 3.34}, "lowest_mixture_of_other_formulas": [{"formula": "Hf6C4P", "space_group": "Cmcm", "share_of_atoms": 0.688, "formation_energy_eV_per_atom": -1.119, "structure_is_by_analogy": true}, {"formula": "HfAl2", "space_group": "P6_3/mmc", "share_of_atoms": 0.188, "formation_energy_eV_per_atom": -0.512, "structure_is_from": "the Materials Project"}, {"formula": "HfP", "space_group": "P6_3/mmc", "share_of_atoms": 0.125, "formation_energy_eV_per_atom": -1.437, "structure_is_from": "the Materials Project"}], "energy_above_that_mixture_meV_per_atom": 62}, "notes_on_the_results": {"notes": ["Through its 3 C and 3 P, Hf1 shares a face with 1 Hf, edges with 9 Hf, and corners with 9 Hf (Hf–C/P–Hf 137 to 179°). Through its 3 C, Hf2 shares edges with 3 Hf, and corners with 9 Hf (Hf–C–Hf 94 to 179°). That count leaves out Al.", "The formation energy is relative to hcp Hf, fcc Al, graphite and black P (measured enthalpies usually start from red P or else from white P, which lies higher).", "No lower state came from starting with parallel or opposed spins."]}, "run_times": {"relaxation_and_ground_state": ["The learned potential PET-MAD, first guess at the structure, which DFT may not use (8 atoms): 11 s on 4 vCPUs (AMD EPYC).", "r²SCAN single point, 9 runs (8 atoms): from 8 s (363 k-points, light settings) to 18 s (363 k-points, spin-polarised, light settings) on 4 vCPUs (AMD EPYC), summing to 2.1 min.", "r²SCAN single point, 3 runs (16 atoms, spin-polarised, light settings): from 14 s (242 k-points) to 37 s (288 k-points) on 16 vCPUs (AMD EPYC), summing to 80 s.", "r²SCAN relaxation (8 atoms, 363 k-points, 6 steps): 17 s on 4 vCPUs (AMD EPYC).", "r²SCAN single point with band energies (8 atoms, 432 k-points, bands at 150 k-points): 29 s on 4 vCPUs (AMD EPYC).", "r²SCAN single point with density of states (8 atoms, 243 k-points, 1,944-point k-mesh for the density of states): 20 s on 4 vCPUs (AMD EPYC).", "r²SCAN+SOC single point with density of states (8 atoms, 243 k-points, 1,944-point k-mesh for the density of states): 27 s on 16 vCPUs (Intel Xeon).", "Together these used 42 vCPU-minutes."]}}